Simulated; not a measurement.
{"formula": "Y4PtSe3", "space_group": "I4/mmm", "property": "optical response and colour of a metal", "method": {"name": "r²SCAN", "program": "dft", "known_error": "In our tests on 21 metals, its reflectance near 633 nm missed the measured one by 4 percentage points in the median, but by 19 to 28 in copper, TiN and AuAl₂, and in an earlier test by 38 in VN."}, "notes": ["The spectrum is that of independent particles, without local fields or spin–orbit coupling. The free electrons' damping isn't calculated, but taken as 0.1 eV. The transitions between bands are smeared by 0.1 eV, and their lifetimes, which would smooth peaks and dips, are left out.", "A reflectance is a flat surface's at normal incidence, and the colour is that of its mirror reflection in daylight. They and ε are means over polarisations. The film is free-standing and has that mean ε, and the sunlight is AM1.5G. The sphere is far smaller than the wavelength, and a value for a range is a mean over photon energy. The dip is the lowest clear local minimum from 390 to 750 nm, and its place is only rough.", "These are the figures of the magnetic order that is given, and can change much with that order. The plasma energy and colour can be far off if the moments are false.", "The lowest plasmon is taken as the first energy at which ε₁ rises through zero with an ε₂ under 2, or under 5 if that zero is sharp. The strongest peak of energy loss can lie far higher. Over 8 eV ε₁ often grazes zero, so the plasmon can be many eV wide, and another zero could have counted. Its energy hasn't been tested against measurement."], "caution": "The crystal's structure or ground state is in some doubt; see the notes after the results.", "structure": {"cell": {"a": 5.803, "c": 11.558}, "sites": [["Y", "4c", 0, 0.5, 0], ["Y", "4e", 0, 0, 0.2406], ["Pt", "2a", 0, 0, 0], ["Se", "2b", 0, 0, 0.5], ["Se", "4d", 0, 0.5, 0.25]], "relaxed_in": "r²SCAN", "starting_structure": "a calculated one, made by putting other elements into a structure from the Materials Project or the Crystallography Open Database and relaxing it with the learned potential PET-OMat"}, "values": {"unscreened_plasma_energy_of_free_electrons_eV": 2.68, "least_unscreened_plasma_energy_over_polarisations_eV": 2.1, "polarisation_of_plasmon_and_onset": "across c", "lowest_plasmon_eV": 15.29, "interband_onset_eV": null, "reflectance_percent": {"450 nm": 27, "550 nm": 28, "633 nm": 33, "650 nm": 34}, "permittivity_at_633_nm": {"ε1": 2.2, "ε2": 7.5}, "dip_in_reflectance": {"wavelength_nm": 490, "reflectance_percent": 24}, "interband_ε2": {"0.5 eV": 45, "0.75 eV": 16, "1 eV": 11, "1.25 eV": 7.6, "1.5 eV": 7.3, "2 eV": 7.0, "3 eV": 8.1, "5 eV": 6.1}, "colour_CIELAB": {"L*": 60, "a*": 6, "b*": 2, "C*": 6}, "sunlight_absorbed_by_an_opaque_piece_percent": 61, "daylight_through_a_10_nm_film_percent": 55, "width_of_hyperbolic_range_eV": 0.0, "absorption_of_a_small_sphere_in_water_um2_per_um3": {"400 to 700 nm": 16, "700 to 1350 nm": 13}, "mean_interband_ε2_from_800_to_2500_nm": 14}, "ground_state": {"method": "r²SCAN", "program": "dft", "energy_above_hull_meV_per_atom": 67, "magnetic_order": "ferromagnetic", "kind_of_order_is_decided_in_this_method": false}, "notes_on_the_results": {"notes": ["The free electrons' plasma energy is 2.68 eV (2.9 across c and 2.1 along c). The plasmon is given for light polarised across c, where the crystal conducts best. That polarisation's ε₁ first rises through zero at 1.25 eV, but with an ε₂ of 5.8 that is too damped to count as a plasmon. The lowest zero that is sharp, or has little loss, is the plasmon at 15.29 eV.", "Up to 8 eV, the mean ε₂ of the transitions between bands has local peaks of 8.8 at 3.5 eV and 8.6 at 5.7 eV. For light polarised across c, the ε₂ of the transitions between bands is already over 1 at 0.3 eV, the lowest energy that is looked at, so no onset is given. A clear window, in which it stays under 1 just above the plasmon, is looked for only where the plasmon lies under 5 eV.", "Between 0.5 and 5 eV, a small sphere of it in water absorbs with its most prominent peak at 4.28 eV, where its cross-section for each volume is 38 μm² per μm³ and ε is 0.59 + 6.2i for the polarisation that absorbs most. The sphere's plasmon needs ε₁ near −3.5 and a small ε₂.", "From 1.25 eV to 1.50 eV, ε₁ is negative for one polarisation and positive for another, and that is the widest of several such stretches. But to count as hyperbolic it has to be larger in size than ε₂ in both, and no such range is 0.05 eV wide. Within that stretch it comes nearest at 1.29 eV, where ε is 0.74 + 5.8i across c and −1.7 + 12i along c.", "The remaining notes are on the crystal's structure and ground state.", "The magnetic order is undecided, since the lowest states are too close to rank with confidence. DFT often gives a metal weak moments that the real one lacks, so this one's may not be real."]}, "run_times": {"this_property": ["r²SCAN single point with independent-particle optics (8 atoms, 432 k-points, 136 bands, k·p interpolation between the k-points, spin-polarised): 1.9 min on 4 vCPUs (AMD EPYC)."]}}